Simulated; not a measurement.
{"formula": "In2TeS2", "space_group": "I4_1md", "property": "Seebeck coefficient against doping and temperature", "of": {"carriers": "holes"}, "method": {"name": "Boltzmann equation at a constant relaxation time, on r²SCAN's bands with spin–orbit coupling and without rVV10", "program": "The DFT code and BoltzTraP2 26.3.1"}, "notes": ["BoltzTraP2 interpolated the bands from 65 k-points that symmetry leaves distinct, and misses further points near the edges by about 2 meV.", "Each mass is that of one parabolic band with as many holes and the same conductivity or Seebeck coefficient.", "The values without an axis are for grains of all orientations side by side.", "While one sign of carrier conducts, the coefficient depends on how the relaxation time changes with energy, and not on its length. The second set of values has scattering in proportion to the density of states, which in doped crystals missed measurements by more, nearly always falling short, and sometimes had the wrong sign.", "Doping only moves the Fermi level in the static crystal's bands, which is crude at 10²¹ per cm³. Phonon drag and polarons are left out, and whether the crystal can be so doped or so heated isn't calculated.", "The remaining notes are on the crystal's structure and ground state.", "The gap in r²SCAN+rVV10 is typically 20 to 30% too narrow, by our tests."], "caution": "Some of these results are doubtful; see the notes after them.", "values": {"net_doping_per_cm3": [1e+18, 1e+19, 1e+20, 1e+21], "seebeck_coefficient_microvolt_per_K": {"300 K": [626, 431, 258, 111], "600 K": [745, 547, 350, 161], "900 K": [787, 588, 390, 195]}, "seebeck_coefficient_with_scattering_by_density_of_states_microvolt_per_K": {"300 K": [467, 271, 91, -14], "600 K": [621, 423, 228, 66], "900 K": [700, 502, 306, 130]}, "seebeck_coefficient_by_axis_microvolt_per_K": {"a": {"300 K": [616, 421, 249, 107], "600 K": [743, 545, 349, 162], "900 K": [789, 590, 392, 199]}, "c": {"300 K": [657, 461, 282, 121], "600 K": [750, 552, 354, 158], "900 K": [782, 584, 385, 186]}}, "conductivity_over_relaxation_time_1e18_per_ohm_m_s": {"300 K": [0.011, 0.11, 0.93, 6.0], "600 K": [0.0051, 0.051, 0.49, 4.0], "900 K": [0.0036, 0.036, 0.36, 3.2]}, "conductivity_over_relaxation_time_by_axis_1e18_per_ohm_m_s": {"a": {"300 K": [0.013, 0.12, 1.0, 6.4], "600 K": [0.0056, 0.055, 0.54, 4.3], "900 K": [0.004, 0.04, 0.39, 3.5]}, "c": {"300 K": [0.0077, 0.076, 0.7, 5.1], "600 K": [0.0041, 0.041, 0.4, 3.4], "900 K": [0.0029, 0.029, 0.29, 2.6]}}, "fermi_level_below_the_valence_band_top_eV": {"300 K": [-0.11, -0.05, 0.01, 0.09], "600 K": [-0.32, -0.2, -0.08, 0.05], "900 K": [-0.55, -0.37, -0.19, 0.0]}, "conductivity_mass_in_electron_masses": {"300 K": [2.6, 2.6, 3.0, 4.7], "600 K": [5.5, 5.6, 5.7, 7.0], "900 K": [7.8, 7.8, 7.9, 8.9]}, "seebeck_mass_in_electron_masses": {"300 K": [2.8, 2.9, 3.4, 4.1], "600 K": [3.5, 3.5, 3.5, 3.4], "900 K": [3.2, 3.2, 3.2, 3.1]}, "highest_power_factor_over_relaxation_time_1e10_W_per_m_K2_s": {"300 K": 8.8, "600 K": 11, "900 K": 12}, "doping_at_that_power_factor_per_cm3": {"300 K": 5e+20, "600 K": 7e+20, "900 K": 1e+21}, "seebeck_coefficient_at_that_power_factor_microvolt_per_K": {"300 K": 160, "600 K": 189, "900 K": 195}, "gap_of_these_bands_eV": 1.95}, "structure": {"cell": {"a": 7.53, "c": 10.926}, "sites": [["In", "8b", 0, 0.2286, 0], ["Te", "4a", 0, 0, 0.5843], ["S", "8b", 0, 0.2555, 0.2255]], "relaxed_in": "r²SCAN+rVV10", "starting_structure": "a calculated one, made by putting other elements into a structure from the Materials Project or the Crystallography Open Database and relaxing it with the learned potential PET-OMat"}, "ground_state": {"method": "r²SCAN+rVV10", "program": "dft", "energy_above_hull_meV_per_atom": 35, "magnetic_order": "none"}, "notes_on_the_results": {"notes": ["The bands have a gap of 1.95 eV, against a gap of 2.05 eV without spin–orbit coupling.", "Within 0.3 eV of their top, the valence bands have maxima at Γ (one valley), at a point near k = (0.37, 0.29, 0) (4 valleys, 0.06 eV lower), at Γ (one valley, 0.16 eV lower) and at a point near k = (0.61, 0.39, 0) (4 valleys, with one spin, 0.25 eV lower). Here k is in the reciprocal axes of the conventional cell. Valleys with a barrier of under 15 meV between them count as one. Where the coupling parts the spins, a valley that is named for a point may lie beside it.", "The highest power factor is sought among the dopings of 10¹⁷ to 10²¹ per cm³ that give the coefficient the carriers' own sign, and leave the Fermi level within 0.5 eV of the gap. At 900 K it is still rising at one of those limits."], "on_the_method": {"known_error": "In our only tests with gaps over 1 eV in r²SCAN, on three oxides and TiCoSb, whose gaps reach 2.2 eV, it fell short of all 14 measured coefficients, typically by a third."}}, "run_times": {"this_property": ["r²SCAN single point, 2 runs (10 atoms): 8 s (3×3×3 k-mesh) and 13 s (5×5×5 k-mesh) on 4 vCPUs (AMD EPYC).", "r²SCAN single point with band energies, 3 runs (10 atoms, 3×3×3 k-mesh): from 12 s (bands at 16 k-points) to 22 s (bands at 42 k-points) on 4 vCPUs (AMD EPYC), summing to 47 s.", "r²SCAN+SOC single point with band energies, 3 runs (10 atoms, 3×3×3 k-mesh): from 15 s (bands at 18 k-points) to 31 s (bands at 49 k-points) on 16 vCPUs (AMD EPYC), summing to 63 s.", "r²SCAN+SOC single point with band energies (10 atoms, 3×3×3 k-mesh, bands at 7 k-points): 30 s on 4 vCPUs (AMD EPYC).", "BoltzTraP2, band interpolation and Boltzmann transport (10 atoms, 16 bands, 65 irreducible k-points): 10 s on 4 vCPUs (AMD EPYC).", "BoltzTraP2, band interpolation and search for valleys (10 atoms, 16 bands, 65 irreducible k-points): 6 s on 4 vCPUs (AMD EPYC).", "Together these used 24 vCPU-minutes."]}}